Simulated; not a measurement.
{"material": "amorphous SiO₂/largely crystalline HfO₂ with an oxide layer of 75% Sn and 25% Tm", "family": "dipole layers between amorphous silica and largely crystalline hafnia", "design": {"dopant": "Sn", "codopant": "Tm", "share": 25}, "added_cations_1e14_per_cm2": {"Sn": 5.44, "Tm": 1.81}, "method": "Learned potentials made this structure. NEP89 quenched the two films, and PET-MAD relaxed them, and then, with every mass set to 25 u, melted the middle of the stack at 5000 K, held it at 3200 K for 4.5 ps, cooled it to 1400 K in 9 ps and then to 100 K, and relaxed it. r²SCAN in our DFT code at 500 eV (PAW, Γ point, dipole correction) then relaxed it for up to 12 steps, towards 0.12 eV/Å. Atoms tagged 0 stayed where the potentials put them, and those tagged 2 moved as one body. The undoped stacks' and crystalline oxides' values were calculated beforehand in our DFT code, with the same PAW files. A threshold shift is the vacuum step of a blank, which is the same stack with a layer of HfO₂, less this stack's. The learned potential is poor for open 4f shells, so it melted Lu in place of Tm, and only the DFT relaxation tells the two apart. There Tm is trivalent, with its 4f electrons held in the core, so their levels are left out of the gap.", "check_against_measurements": "This method missed its check: for six elements, differences between mean shifts were 0.32 V off, where 0.25 was allowed and predicting no change gives 0.44. That supports a large change's direction, and not its size. The other quantities are unchecked. No measured shift was compared for Sn. No measured shift was compared for Tm.", "limits": "There is no silicon channel, gate metal or fixed charge, and the layer was put at the interface by hand. The potentials have no explicit long-range electrostatics. PET-MAD's energies favour large dipoles more than r²SCAN's do, so it probably exaggerates differences between layers. The slab's free faces can set its gap. The melt's height is fixed by an assumed volume for each oxide, which the added thickness mostly repeats.", "note": "This is one small glass. Its step scatters from glass to glass by 0.6 to 1.2 V, depending on the layer, so only the mean of many is a prediction. A state's shares are as our DFT code divides it among the atoms, and another division would give other shares.", "caution": "Some of these results are doubtful; see the notes after them.", "zero_of_the_shifts": "The blank only adds HfO₂ to HfO₂, which should shift nothing, yet its vacuum step lies 0.26 ± 0.05 V from that of the stack with no layer, for an unknown cause. So the zero of these shifts is unsure by about that much, and those from the blank were mostly more negative than the measured ones. This layer's mean shift is negative from the blank and positive from the stack with no layer, so the calculation doesn't show which way it moves a threshold.", "threshold_shift_of_all_cells_V": {"mean": -0.07, "standard_error": 0.075, "cells": 117, "mean_from_the_stack_with_no_layer": 0.19}, "r2SCAN": {"vacuum_step_hafnia_less_silica_eV": -2.378, "slab_gap_eV": 3.226, "highest_filled_state_shares": {"O": 0.95, "Si": 0.03, "Hf": 0.0, "Sn": 0.0, "Tm": 0.02}, "lowest_empty_state_shares": {"O": 0.59, "Si": 0.03, "Hf": 0.08, "Sn": 0.29, "Tm": 0.01}, "threshold_shift_V": 0.698, "largest_force_left_eV_per_angstrom": 0.08, "dopants": {"Sn": {"effective_coordination_number": 4.8, "oxygen_bond_angstrom": 2.013, "share_of_its_oxygens_on_Si": 0.35, "share_of_its_oxygens_on_Hf": 0.52}, "Tm": {"effective_coordination_number": 4.8, "oxygen_bond_angstrom": 2.185, "share_of_its_oxygens_on_Si": 0.7, "share_of_its_oxygens_on_Hf": 0.1}}, "Si_O_Si_bridges": 40, "oxygens_on_one_Si": 16, "O_O_bonds": 0}, "structure_from_the_learned_potentials": {"cell_angstrom": [10.5, 10.5, 30.0], "elements": "O O Si O O Si O Si Si O O O Si O O O O O O O O O O Si O O O O O Si Si O Si Si O O O O Si O O O O Si Si O Si Si Si O O Si Si O Si O O O Si O O O Si O Si O O Si O O O Si O O Hf O O O Hf O Hf O O O O O O Hf O O Hf O O O O O Hf O Hf O Hf O Hf O Hf Hf O Hf Hf Hf O Hf O O Hf O O Hf O Hf O Hf O O O O O O O O Hf Hf O Hf O O O O Hf O Hf O O O O O O O Sn O Sn Tm Tm O O Sn Sn O O O O O O O Sn O Sn", "tags": "10111001000001111011110001100110010111100010001010000010110100100001101012122121121112211211112112221122221222212121212211221221111211122221121211111111111111111111111", "positions_angstrom": [[6.568, 7.589, 11.588], [4.267, 9.809, 9.079], [2.775, 2.704, 10.805], [2.228, 9.238, 14.69], [1.989, 1.188, 13.567], [1.011, 0.326, 7.032], [6.202, 9.382, 7.159], [8.282, 0.226, 12.3], [4.406, 6.244, 7.501], [1.91, 1.123, 5.93], [3.037, 5.492, 7.891], [6.726, 3.792, 5.471], [10.164, 8.204, 6.919], [1.225, 6.721, 10.244], [8.332, 9.569, 11.184], [4.214, 2.584, 11.539], [8.847, 3.473, 11.73], [7.624, 4.59, 7.889], [2.122, 9.14, 10.68], [8.354, 8.502, 17.29], [1.647, 3.137, 11.887], [2.558, 1.165, 10.284], [8.337, 10.475, 8.149], [10.288, 6.881, 9.461], [7.386, 8.302, 9.198], [2.337, 3.826, 9.679], [9.756, 0.754, 12.668], [5.408, 3.419, 7.753], [9.9, 5.67, 8.455], [5.026, 8.052, 12.018], [6.738, 8.286, 17.117], [10.489, 1.35, 7.737], [3.357, 1.663, 6.457], [2.294, 7.57, 11.156], [8.288, 2.269, 6.818], [0.067, 3.12, 13.901], [3.901, 7.297, 11.038], [7.543, 1.206, 16.05], [7.836, 8.107, 10.714], [9.252, 4.658, 5.967], [2.946, 2.609, 7.738], [0.332, 9.541, 6.306], [7.425, 10.266, 13.578], [2.288, 4.052, 8.066], [7.985, 3.82, 6.499], [8.599, 2.178, 9.453], [7.834, 2.764, 10.734], [4.647, 9.438, 7.538], [2.75, 10.22, 9.629], [0.233, 6.815, 6.284], [1.908, 10.267, 8.256], [6.268, 4.406, 8.742], [8.918, 1.454, 8.056], [4.84, 5.424, 6.135], [1.592, 2.762, 13.441], [10.433, 8.205, 8.533], [6.359, 9.374, 15.897], [6.641, 3.741, 10.181], [7.622, 9.087, 7.813], [9.116, 7.09, 10.594], [4.16, 0.255, 6.685], [5.475, 5.844, 8.709], [9.445, 4.033, 13.132], [4.175, 7.852, 7.291], [10.364, 5.351, 6.922], [8.543, 8.26, 6.76], [1.026, 4.237, 7.065], [6.055, 0.522, 15.848], [8.214, 4.254, 14.153], [4.233, 2.712, 5.541], [7.266, 1.465, 11.634], [5.255, 3.833, 6.156], [0.754, 9.064, 18.454], [6.668, 0.793, 24.469], [9.523, 4.227, 19.034], [6.671, 4.293, 24.478], [1.417, 0.791, 24.469], [5.152, 1.203, 14.714], [2.713, 9.534, 24.1], [9.997, 8.692, 13.342], [6.553, 5.998, 20.448], [9.438, 2.541, 22.71], [2.652, 4.42, 20.617], [5.431, 0.885, 17.333], [6.198, 3.954, 15.889], [9.11, 7.793, 24.521], [6.716, 6.04, 22.517], [4.009, 4.309, 19.12], [5.21, 6.01, 18.946], [6.713, 9.543, 22.512], [1.449, 6.06, 20.27], [8.541, 9.765, 19.84], [10.308, 6.129, 18.938], [5.398, 4.203, 20.891], [6.717, 2.55, 22.515], [7.935, 4.48, 20.354], [4.141, 3.851, 15.593], [1.465, 6.037, 22.517], [2.715, 2.537, 24.103], [6.669, 7.794, 24.47], [6.713, 9.416, 20.333], [7.856, 7.315, 19.881], [7.964, 9.54, 24.095], [4.185, 9.536, 22.71], [0.051, 0.791, 22.995], [7.966, 2.539, 24.099], [2.731, 7.706, 20.422], [7.965, 6.04, 24.102], [2.714, 6.035, 24.104], [0.05, 7.79, 22.996], [3.858, 7.787, 24.527], [3.165, 7.348, 14.815], [3.863, 4.286, 24.529], [3.228, 8.198, 16.895], [5.299, 7.788, 22.999], [0.222, 7.932, 20.805], [4.188, 6.038, 22.716], [6.804, 2.677, 20.361], [1.417, 7.787, 24.472], [0.054, 4.29, 23.0], [0.151, 4.315, 20.887], [1.637, 9.481, 20.339], [9.11, 0.788, 24.52], [9.436, 9.541, 22.704], [2.738, 5.943, 18.638], [3.858, 0.782, 24.522], [1.468, 2.547, 22.516], [5.87, 8.696, 18.434], [8.262, 2.371, 18.956], [0.774, 0.772, 20.78], [3.92, 7.666, 18.766], [5.304, 4.29, 23.003], [8.46, 4.422, 17.209], [1.482, 2.674, 20.397], [5.815, 3.175, 18.678], [4.19, 2.54, 22.716], [1.463, 9.538, 22.513], [9.113, 4.288, 24.523], [5.299, 0.788, 22.997], [5.49, 7.814, 20.906], [9.455, 8.151, 19.059], [1.42, 4.29, 24.477], [5.984, 0.778, 20.702], [9.438, 6.04, 22.713], [6.494, 6.813, 16.531], [3.974, 5.717, 15.644], [10.168, 5.39, 12.653], [3.583, 3.249, 17.373], [7.207, 2.765, 17.242], [3.33, 9.856, 19.214], [1.595, 9.478, 16.624], [5.202, 1.041, 12.576], [8.548, 9.135, 15.036], [1.931, 7.321, 12.744], [10.393, 10.038, 15.629], [7.673, 5.457, 15.619], [0.132, 6.864, 13.766], [8.798, 6.955, 14.882], [2.723, 3.515, 14.302], [4.691, 7.557, 13.529], [2.228, 0.798, 16.884], [1.315, 6.684, 15.282], [0.557, 3.057, 18.714], [4.87, 9.655, 11.924], [3.652, 1.136, 18.124], [3.35, 2.215, 19.728], [0.7, 10.265, 13.71]]}, "structure_after_r2SCAN": {"cell_angstrom": [10.5, 10.5, 30.0], "elements": "O O Si O O Si O Si Si O O O Si O O O O O O O O O O Si O O O O O Si Si O Si Si O O O O Si O O O O Si Si O Si Si Si O O Si Si O Si O O O Si O O O Si O Si O O Si O O O Si O O Hf O O O Hf O Hf O O O O O O Hf O O Hf O O O O O Hf O Hf O Hf O Hf O Hf Hf O Hf Hf Hf O Hf O O Hf O O Hf O Hf O Hf O O O O O O O O Hf Hf O Hf O O O O Hf O Hf O O O O O O O Sn O Sn Tm Tm O O Sn Sn O O O O O O O Sn O Sn", "tags": "10111001000001111011110001100110010111100010001010000010110100100001101012122121121112211211112112221122221222212121212211221221111211122221121211111111111111111111111", "positions_angstrom": [[6.553, 7.621, 11.607], [4.267, 9.809, 9.079], [2.686, 2.729, 10.811], [2.158, 9.44, 14.586], [1.842, 1.382, 13.69], [1.011, 0.326, 7.032], [6.202, 9.382, 7.159], [8.203, 0.304, 12.218], [4.406, 6.244, 7.501], [1.91, 1.123, 5.93], [3.037, 5.492, 7.891], [6.726, 3.792, 5.471], [10.164, 8.204, 6.919], [1.217, 6.734, 10.262], [8.28, 9.604, 11.163], [4.098, 2.703, 11.595], [8.78, 3.589, 11.683], [7.624, 4.59, 7.889], [2.111, 9.163, 10.693], [8.145, 8.724, 17.169], [1.451, 3.086, 11.806], [2.594, 1.17, 10.298], [8.337, 10.475, 8.149], [10.288, 6.881, 9.461], [7.386, 8.302, 9.198], [2.288, 3.839, 9.673], [9.669, 0.859, 12.571], [5.408, 3.419, 7.753], [9.9, 5.67, 8.455], [5.006, 8.099, 12.01], [6.526, 8.52, 16.989], [10.489, 1.35, 7.737], [3.357, 1.663, 6.457], [2.275, 7.594, 11.17], [8.288, 2.269, 6.818], [-0.123, 3.245, 13.878], [3.88, 7.312, 11.063], [7.354, 1.465, 15.972], [7.822, 8.123, 10.712], [9.252, 4.658, 5.967], [2.946, 2.609, 7.738], [0.332, 9.541, 6.306], [7.308, 10.427, 13.5], [2.288, 4.052, 8.066], [7.985, 3.82, 6.499], [8.599, 2.178, 9.453], [7.818, 2.814, 10.692], [4.647, 9.438, 7.538], [2.754, 10.225, 9.625], [0.233, 6.815, 6.284], [1.908, 10.267, 8.256], [6.268, 4.406, 8.742], [8.918, 1.454, 8.056], [4.84, 5.424, 6.135], [1.4, 2.913, 13.395], [10.433, 8.205, 8.533], [6.179, 9.624, 15.792], [6.599, 3.759, 10.181], [7.622, 9.087, 7.813], [9.115, 7.12, 10.599], [4.16, 0.255, 6.685], [5.475, 5.844, 8.709], [9.301, 4.184, 13.091], [4.175, 7.852, 7.291], [10.364, 5.351, 6.922], [8.543, 8.26, 6.76], [1.026, 4.237, 7.065], [5.879, 0.76, 15.797], [8.029, 4.455, 14.046], [4.233, 2.712, 5.541], [7.215, 1.527, 11.551], [5.255, 3.833, 6.156], [0.568, 9.304, 18.34], [6.422, 1.094, 24.329], [9.298, 4.516, 18.897], [6.425, 4.593, 24.339], [1.17, 1.092, 24.33], [4.969, 1.412, 14.655], [2.466, 9.834, 23.961], [9.922, 8.822, 13.284], [6.332, 6.291, 20.312], [9.192, 2.841, 22.57], [2.415, 4.704, 20.474], [5.254, 1.124, 17.278], [5.991, 4.189, 15.741], [8.863, 8.093, 24.382], [6.47, 6.34, 22.378], [3.775, 4.596, 18.97], [5.001, 6.281, 18.806], [6.466, 9.843, 22.372], [1.218, 6.353, 20.132], [8.314, 10.056, 19.701], [10.071, 6.416, 18.812], [5.158, 4.499, 20.75], [6.471, 2.85, 22.376], [7.704, 4.771, 20.22], [3.927, 4.038, 15.448], [1.218, 6.338, 22.378], [2.468, 2.837, 23.963], [6.422, 8.095, 24.331], [6.49, 9.714, 20.191], [7.646, 7.611, 19.792], [7.718, 9.84, 23.956], [3.938, 9.836, 22.57], [-0.196, 1.091, 22.856], [7.719, 2.839, 23.96], [2.485, 7.993, 20.335], [7.719, 6.34, 23.963], [2.467, 6.335, 23.965], [-0.196, 8.09, 22.857], [3.612, 8.087, 24.388], [3.044, 7.537, 14.743], [3.616, 4.586, 24.39], [3.114, 8.456, 16.828], [5.053, 8.088, 22.86], [-0.024, 8.229, 20.682], [3.941, 6.338, 22.577], [6.572, 2.979, 20.222], [1.17, 8.087, 24.333], [-0.193, 4.591, 22.86], [-0.09, 4.596, 20.751], [1.414, 9.774, 20.212], [8.863, 1.088, 24.381], [9.19, 9.842, 22.564], [2.518, 6.248, 18.53], [3.611, 1.082, 24.383], [1.221, 2.847, 22.376], [5.682, 8.948, 18.312], [8.034, 2.647, 18.837], [0.537, 1.064, 20.648], [3.733, 7.946, 18.716], [5.058, 4.59, 22.864], [8.241, 4.696, 17.074], [1.247, 2.959, 20.253], [5.603, 3.484, 18.533], [3.943, 2.84, 22.576], [1.217, 9.838, 22.374], [8.866, 4.589, 24.384], [5.052, 1.088, 22.858], [5.228, 8.105, 20.753], [9.236, 8.433, 18.934], [1.174, 4.59, 24.338], [5.752, 1.072, 20.549], [9.191, 6.34, 22.574], [6.287, 7.054, 16.391], [3.748, 5.889, 15.616], [10.103, 5.512, 12.657], [3.371, 3.477, 17.242], [7.0, 3.037, 17.12], [3.147, 10.147, 19.158], [1.462, 9.665, 16.512], [5.16, 1.118, 12.522], [8.43, 9.32, 14.963], [1.891, 7.371, 12.767], [10.278, 10.224, 15.53], [7.445, 5.685, 15.472], [0.018, 7.003, 13.766], [8.645, 7.134, 14.804], [2.491, 3.813, 14.159], [4.649, 7.655, 13.537], [2.033, 0.998, 16.814], [1.138, 7.024, 15.34], [0.326, 3.343, 18.575], [4.848, 9.698, 11.881], [3.456, 1.395, 18.028], [3.123, 2.503, 19.61], [0.608, 10.408, 13.619]]}, "notes_on_the_results": {"known_limit": "Where our DFT code holds a lanthanide's 4f shell in the core, it uses pslibrary's PAW files with an added f projector. That projector was set by agreement with VASP, so a repeat in VASP isn't wholly independent. "}, "run_times": ["melt and quench of 2 cells with the learned potential PET-MAD, 64 runs (167 atoms): 2,134 to 5,450 s each on 4 vCPUs (AMD EPYC, Intel Xeon).", "r²SCAN relaxation in our DFT code, 127 runs (167 atoms): 148 to 1,973 s each on 16 vCPUs (AMD EPYC, Intel Xeon).", "HSE06 single point in our DFT code, 4 runs (167 atoms): 492 to 807 s each on 16 vCPUs (AMD EPYC)."]}